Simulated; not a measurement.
{"formula": "MoCrAl2B2", "space_group": "Amm2", "property": "optical response and colour of a metal", "method": {"name": "r²SCAN", "program": "dft", "known_error": "In our tests on 21 metals, its reflectance near 633 nm missed the measured one by 4 percentage points in the median, but by 19 to 28 in copper, TiN and AuAl₂, and in an earlier test by 38 in VN."}, "notes": ["The spectrum is that of independent particles, without local fields or spin–orbit coupling. The free electrons' damping isn't calculated, but taken as 0.1 eV. The transitions between bands are smeared by 0.1 eV, and their lifetimes, which would smooth peaks and dips, are left out.", "A reflectance is a flat surface's at normal incidence, and the colour is that of its mirror reflection in daylight. They and ε are means over polarisations. The film is free-standing and has that mean ε, and the sunlight is AM1.5G. The sphere is far smaller than the wavelength, and a value for a range is a mean over photon energy. The dip is the lowest clear local minimum from 390 to 750 nm, and its place is only rough.", "The lowest plasmon is taken as the first energy at which ε₁ rises through zero with an ε₂ under 2, or under 5 if that zero is sharp. The strongest peak of energy loss can lie far higher. Over 8 eV ε₁ often grazes zero, so the plasmon can be many eV wide, and another zero could have counted. Its energy hasn't been tested against measurement.", "The remaining notes are on the crystal's structure and ground state.", "r²SCAN puts the magnetic metals Cr, Fe and Co too low in energy beside many of their compounds, so one that has been made can seem unstable, most of all where that element is among its competing phases."], "structure": {"cell": {"a": 3.031, "b": 3.108, "c": 13.868}, "sites": [["Mo", "2a", 0, 0, 0], ["Cr", "2b", 0.5, 0, 0.174], ["Al", "2a", 0, 0, 0.7793], ["Al", "2b", 0.5, 0, 0.3877], ["B", "2a", 0, 0, 0.6235], ["B", "2b", 0.5, 0, 0.5582]], "relaxed_in": "r²SCAN", "starting_structure": "a calculated one from the Materials Project"}, "values": {"unscreened_plasma_energy_of_free_electrons_eV": 2.28, "least_unscreened_plasma_energy_over_polarisations_eV": 1.25, "polarisation_of_plasmon_and_onset": "along b", "lowest_plasmon_eV": 21.88, "interband_onset_eV": null, "reflectance_percent": {"450 nm": 47, "550 nm": 49, "633 nm": 50, "650 nm": 50}, "permittivity_at_633_nm": {"ε1": 18, "ε2": 21}, "dip_in_reflectance": {"wavelength_nm": 460, "reflectance_percent": 46}, "interband_ε2": {"0.5 eV": 19, "0.75 eV": 19, "1 eV": 16, "1.25 eV": 13, "1.5 eV": 14, "2 eV": 21, "3 eV": 19, "5 eV": 15}, "colour_CIELAB": {"L*": 75, "a*": 1, "b*": 2, "C*": 2}, "sunlight_absorbed_by_an_opaque_piece_percent": 52, "daylight_through_a_10_nm_film_percent": 20, "width_of_hyperbolic_range_eV": 0.05, "absorption_of_a_small_sphere_in_water_um2_per_um3": {"400 to 700 nm": 7.5, "700 to 1350 nm": 3.4}, "mean_interband_ε2_from_800_to_2500_nm": 16}, "ground_state": {"method": "r²SCAN", "program": "dft", "energy_above_hull_meV_per_atom": 31, "magnetic_order": "none"}, "notes_on_the_results": {"notes": ["The free electrons' plasma energy is 2.28 eV (2.3 along a, 2.9 along b and 1.2 along c). The plasmon is given for light polarised along b, where the crystal conducts best. That polarisation's ε₁ first rises through zero at 0.67 eV, but with an ε₂ of 32 that is too damped to count as a plasmon. The lowest zero that is sharp, or has little loss, is the plasmon at 21.88 eV.", "Up to 8 eV, the mean ε₂ of the transitions between bands has a local peak of 22 at 3.9 eV. For light polarised along b, the ε₂ of the transitions between bands is already over 1 at 0.3 eV, the lowest energy that is looked at, so no onset is given. A clear window, in which it stays under 1 just above the plasmon, is looked for only where the plasmon lies under 5 eV.", "At 633 nm, depending on the polarisation, it reflects 49% along a, 46% along b and 55% along c, a contrast of 9 points.", "The absorption of a small sphere of it in water has no strong, clear peak between 0.5 and 5 eV, but rises to 34 μm² per μm³ by 5 eV. The sphere's plasmon needs ε₁ near −3.5 and a small ε₂.", "From 0.40 eV to 0.45 eV the crystal is hyperbolic: ε₁ is negative for one polarisation and positive for another, and in both larger in size than ε₂. The loss matters least at 0.41 eV, where ε is −18 + 29i along a, −59 + 56i along b and 16 + 15i along c. Its lower end is set by the positive ε₁, and just beyond it ε is 15 + 16i along c. Its upper end is set by the negative ε₁, and just beyond it ε is −41 + 42i along b."]}, "run_times": {"this_property": ["r²SCAN single point with independent-particle optics (6 atoms, 896 k-points, 224-point k-mesh for the optics, 54 bands, k·p interpolation between the k-points): 45 s on 4 vCPUs (AMD EPYC)."]}}